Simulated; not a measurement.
{"formula": "Sr4Ru3O10", "space_group": "Cmce", "property": "magnetic ground state among collinear orders", "method": {"name": "r²SCAN", "program": "dft", "known_error": "On oxides and halides that come out as metals without a U in our tests, it told rightly whether a magnet has a net moment or is an antiferromagnet in 25 of 44, and gave moments to 32 of 38 that have no magnetic order."}, "notes": ["The moments are spins alone, and a site's is that within a sphere whose radius is about 0.4 of its atom's shortest bond. That holds only a third to three quarters of a 4d or 5d ion's spin.", "A label such as Ru1 counts that element's sites, in the structure's order.", "Without a U, r²SCAN can turn an insulating oxide or halide with moments into a metal.", "r²SCAN can give a metal moments that are too large, or that the real one lacks, and can choose the wrong order."], "caution": "Some of these results are doubtful; see the notes after them.", "values": {"magnetic_order": "ferromagnetic", "kind_of_order_is_decided_in_this_method": false, "net_moment_μB_per_formula_unit": 6.0, "magnetisation_T": 0.32, "site_moments_μB": {"Ru1": 1.19, "Ru2": 1.07, "O1": 0.19, "O2": 0.04, "O3": 0.16, "O4": 0.18}, "spin_polarisation_at_fermi_level_percent": -100, "whole_band_gap_of_the_insulating_spin_eV": 0.92, "list_of_orders": [{"order": "parallel spins", "energy_meV_per_magnetic_atom": 0}, {"order": "spins opposed in none of the Ru1–Ru1 pairs at 3.90 Å, none of the Ru2–Ru2 pairs at 3.90 Å, none of the Ru1–Ru2 pairs at 4.02 Å and all of the Ru2–Ru2 pairs at 6.88 Å", "energy_meV_per_magnetic_atom": 0.6}, {"order": "spins opposed in none of the Ru1–Ru1 pairs at 3.90 Å, none of the Ru2–Ru2 pairs at 3.90 Å, half of the Ru1–Ru2 pairs at 4.02 Å and all of the Ru2–Ru2 pairs at 6.88 Å", "energy_meV_per_magnetic_atom": 31}, {"order": "spins opposed in all of the Ru1–Ru1 pairs at 3.90 Å, all of the Ru2–Ru2 pairs at 3.90 Å, all of the Ru1–Ru2 pairs at 4.02 Å and half of the Ru2–Ru2 pairs at 6.88 Å (0.8 to 1.1 μB on Ru)", "energy_meV_per_magnetic_atom": 208}]}, "structure": {"cell": {"a": 28.708, "b": 5.509, "c": 5.509}, "sites": [["Sr", "8d", 0.2961, 0, 0], ["Sr", "8d", 0.4303, 0, 0], ["Ru", "4a", 0, 0, 0], ["Ru", "8d", 0.1401, 0, 0], ["O", "8d", 0.0686, 0, 0], ["O", "8d", 0.2104, 0, 0], ["O", "8f", 0, 0.2031, 0.2969], ["O", "16g", 0.1389, 0.2145, 0.7146]], "relaxed_in": "r²SCAN", "starting_structure": "a measured one from the Crystallography Open Database"}, "measured": ["The measured magnetic order is ferromagnetic, at low temperature (quoted by Perry et al., arXiv:cond-mat/0409074, 2004).", "A real order can be non-collinear, or repeat over a longer distance than any of the few arrangements that are calculated."], "ground_state": {"method": "r²SCAN", "program": "dft", "energy_above_hull_meV_per_atom": 0}, "notes_on_the_results": {"notes": ["By their coarse meshes of k-points, the list's energies can be several meV off.", "The polarisation is averaged over about 0.1 eV, and is negative since it favours the minority spin.", "The magnetic order is undecided, since the lowest states are too close to rank with confidence. One of them has opposed spins and no net moment, and the values are for another. The pairs that O bridges at over 140° are Ru–O–Ru at 3.90 Å (159 to 164°) and 4.02 Å (180°).", "This is the lowest state found from 27 collinear starts. The list's distances and energies, per Ru, are from rougher runs with fewer k-points, on the structure relaxed from parallel spins. With the full k-points, and relaxed only where that promised a gain, the best other state lies 0.5 meV per Ru higher. The list leaves out further states, from +33 up.", "It is a half-metal, with its gap in the majority spin.", "The ground state leaves out spin–orbit coupling, which is strong on Ru, and can change or remove the moments, and with them the order and any gap."]}}